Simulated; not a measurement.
{"material": "Pt₃In on AlGaN₂(10-10)", "family": "contacts to nitride semiconductors", "design": {"semiconductor": "AlGaN2", "face": "(10-10)", "contact": "Pt3In"}, "name": "Pt₃In on AlGaN₂(10-10)", "semiconductor": "AlGaN2", "semiconductor_face": "(10-10)", "contact": "Pt3In", "contact_structure": "relaxed from COD 9009698", "contact_space_group": "Pm-3m", "spin": "none, so any magnetic order is left out", "terminating_element": null, "segregated_element": null, "method": "Periodic cells of alternating semiconductor and contact, each with two interfaces and its own orientation of the contact, which takes the strain. The learned potential PET-MAD chose each cell's endings and arrangement. Our DFT code then relaxed all but the semiconductor's middle in r²SCAN (PAW, 480 eV). A barrier joins r²SCAN's Fermi level to the bulk's HSE06 band edges through the electrostatic potential in that middle, with spin–orbit coupling in the valence edge. It is the named face's, and the interface energy is the mean of that face's and the opposite one's. The interface energy is against the bulk semiconductor and the strained contact, whose strain energy is the learned potential's, at the chemical potentials given, which are in the middle of any range that is left free, and against the pure element for any added atoms. That with no reservoir has each cell at the potentials that favour it least, of those that the two crystals allow with the difference between the two mixed elements held as given. A relaxation has settled once its forces are under 0.12 eV/Å and the next step promises under 0.03 eV, or once they are under 0.35 eV/Å and two steps have gained under 0.03 eV.", "check_against_measurements": {"summary": "This method failed its comparison with measurements on such contacts. Against published electron barriers of 13 contacts on GaN and AlN, it was 1.16 eV off (root mean square), though studies of n-type and p-type layers differ by more than that among themselves. Within one study, the difference between two contacts was 1.00 eV off, which is worse than the 0.42 eV of predicting none. AlGaN₂, BN, most compounds and interface energies are unchecked. That comparison came before the search was made to favour stoichiometric faces, and a rerun of most of its cases was still worse than predicting none. The calculated gaps of GaN and AlN are 3.15 and 5.61 eV, against a measured 3.43 (Liu et al., MRS Proceedings) and 6.02 (Physical Review B 82, 075208, 2010). So these values are this method's, and aren't known to be a real contact's.", "properties": {}}, "notes": ["with one cell, the barrier is that of the arrangement found, and another search could give a different one", "this face is nonpolar, but the ordered crystal's two sides differ, so the barrier is one side's, and is rough, as the potential's slope in the semiconductor's middle is followed in a straight line to the face", "every interface is clean and at 0 K; the search lets the outer 3 to 4 Å of each crystal mix, which for a reactive metal can take up most or all of the contact, as that may be only 11 Å thick", "the search is short and can miss the lowest arrangement, and the barriers have no image lowering or band bending", "the k-mesh is shifted to leave out the zone's centre, so states at a band's very edge aren't sampled; a negative barrier means that the Fermi level lies in the band, and its size is rough", "VASP supplied the band edges' small steps from the k-mesh to the true extrema, and the spin–orbit shift", "the two mixed elements' chemical potentials differ as the energies of formation of AlN and GaN do, or as nearly as the contact allows", "in choosing the cells, any more or less N than a stoichiometric face has was priced at whichever end of the semiconductor's range of chemical potentials favours it least", "AlGaN₂ is an ordered crystal, which stands for the alloy with equal parts"], "electron_barrier_eV": 2.22, "hole_barrier_eV": 1.96, "hse06_band_gap_eV": 4.18, "interface_energy_J_per_m2": 1.74, "interface_energy_with_no_reservoir_J_per_m2": 2.03, "values_are": "means over the cells", "cells_without_a_result": 0, "barrier_standard_error_eV": 0.27, "barrier_standard_error_is": "from the 0.27 eV by which such a contact's cells usually scatter", "chemical_potentials_against_the_elements_eV": {"Al": -2.6, "Ga": -0.65, "N": -0.65, "Pt": -0.29, "In": -0.87}, "cells": [{"contact_face": "(100)", "contact_strains_percent": [6.2, -6.3], "area_angstrom2": 64.1, "formula": "Al36Ga36In16N72Pt40", "electron_barrier_eV": 2.22, "hole_barrier_eV": 1.96, "interface_energy_J_per_m2": 1.74, "rough_electron_barrier_at_the_opposite_face_eV": 2.07, "k_mesh": [4, 4, 1], "largest_force_eV_per_angstrom": 0.075, "relaxation_settled": true, "thickest_mixed_layer_angstrom": 0.0, "contact_atoms": 56, "contact_atoms_over_3.6_angstrom_from_the_semiconductors": 40, "structure_from_the_learned_potential": {"lattice_angstrom": [[3.145, 5.098, 0.0], [-9.436, 5.098, 0.0], [-0.785, 3.741, 39.348]], "species": ["Pt", "Pt", "Pt", "Pt", "Pt", "Pt", "Pt", "Pt", "In", "In", "Pt", "Pt", "Pt", "In", "In", "Pt", "N", "N", "N", "Al", "Al", "Al", "Al", "N", "Ga", "N", "N", "Ga", "Ga", "Ga", "N", "N", "N", "Al", "Al", "N", "N", "N", "Al", "Al", "N", "N", "N", "Ga", "Ga", "Ga", "Ga", "N", "Al", "N", "Al", "N", "Al", "N", "Al", "N", "Ga", "N", "Ga", "N", "Ga", "N", "Ga", "N", "Al", "N", "Al", "N", "Al", "N", "Al", "N", "Ga", "N", "Ga", "N", "Ga", "N", "Ga", "N", "Al", "N", "Al", "N", "Al", "N", "Al", "N", "Ga", "N", "Ga", "N", "Ga", "N", "Ga", "N", "Al", "N", "Al", "N", "Al", "N", "Al", "N", "Ga", "N", "Ga", "N", "Ga", "N", "Ga", "N", "Al", "N", "Al", "N", "Al", "N", "Al", "N", "Ga", "N", "Ga", "N", "Ga", "N", "Ga", "N", "Al", "Al", "N", "Al", "Al", "N", "N", "N", "N", "Ga", "N", "N", "Ga", "N", "Ga", "Ga", "N", "Al", "N", "Al", "Al", "N", "Al", "N", "N", "N", "Ga", "N", "Ga", "N", "Ga", "Ga", "In", "In", "Pt", "Pt", "Pt", "Pt", "In", "In", "Pt", "Pt", "Pt", "Pt", "Pt", "Pt", "Pt", "Pt", "In", "In", "In", "In", "Pt", "Pt", "Pt", "Pt", "Pt", "Pt", "Pt", "Pt", "Pt", "Pt", "Pt", "Pt", "In", "In", "In", "In", "Pt", "Pt", "Pt", "Pt"], "cartesian_positions_angstrom": [[-3.837, 4.425, -15.794], [-2.189, 7.139, -15.75], [-1.437, 3.235, -15.73], [-6.206, 5.672, -15.674], [0.959, 2.027, -15.614], [0.156, 5.832, -15.594], [-4.659, 8.22, -15.543], [2.451, 4.443, -15.512], [-1.919, 5.24, -13.861], [-1.026, 1.415, -13.682], [-8.061, 5.26, -13.617], [0.418, 4.012, -13.499], [-3.391, 2.755, -13.524], [-6.5, 7.648, -13.484], [-3.025, 8.244, -13.43], [-4.575, 5.602, -13.443], [0.026, 3.242, -11.397], [-3.176, 3.174, -11.395], [-6.293, 8.292, -11.36], [-6.187, 10.155, -11.316], [-6.302, 5.137, -11.293], [-3.268, 5.047, -11.272], [0.024, 5.092, -11.254], [-3.154, 8.361, -11.273], [-1.565, 2.564, -10.535], [-1.614, 5.666, -10.488], [1.625, 5.701, -10.478], [-7.87, 7.662, -10.467], [-1.589, 7.627, -10.463], [-4.725, 7.652, -10.446], [-7.848, 5.714, -10.37], [-4.753, 5.708, -10.345], [-1.571, 3.204, -8.684], [1.592, 5.116, -8.624], [-1.582, 5.094, -8.627], [1.573, 3.226, -8.642], [-4.717, 3.193, -8.633], [-4.723, 8.313, -8.617], [-7.857, 5.105, -8.573], [-4.733, 5.086, -8.559], [0.0, 5.677, -7.746], [-3.14, 5.67, -7.712], [-0.002, 0.595, -7.709], [-0.001, 2.56, -7.735], [-3.137, 2.545, -7.736], [-6.296, 7.65, -7.715], [-3.15, 7.638, -7.716], [-6.294, 5.684, -7.683], [-3.142, 5.101, -5.892], [-3.142, 3.205, -5.915], [0.001, 5.108, -5.907], [-0.003, 3.214, -5.914], [-6.292, 5.103, -5.88], [-3.145, 8.306, -5.903], [-0.001, 0.012, -5.893], [-6.293, 8.313, -5.901], [-4.718, 2.55, -4.994], [-1.573, 5.681, -4.994], [-1.573, 2.55, -4.994], [1.573, 5.681, -4.994], [-4.718, 7.647, -4.994], [-4.718, 5.681, -4.994], [1.573, 2.55, -4.994], [-7.864, 5.681, -4.994], [-1.573, 5.109, -3.178], [-1.573, 3.217, -3.178], [1.573, 5.109, -3.178], [1.573, 3.217, -3.178], [-4.718, 5.109, -3.178], [-4.718, 3.217, -3.178], [-7.864, 5.109, -3.178], [-4.718, 8.314, -3.178], [-3.145, 2.55, -2.27], [0.0, 5.681, -2.27], [0.0, 2.55, -2.27], [0.0, 0.584, -2.27], [-3.145, 7.647, -2.27], [-3.145, 5.681, -2.27], [-6.291, 7.647, -2.27], [-6.291, 5.681, -2.27], [0.0, 5.109, -0.454], [0.0, 3.217, -0.454], [0.0, 0.012, -0.454], [-6.291, 8.314, -0.454], [-3.145, 5.109, -0.454], [-3.145, 3.217, -0.454], [-6.291, 5.109, -0.454], [-3.145, 8.314, -0.454], [-1.573, 2.55, 0.454], [1.573, 5.681, 0.454], [1.573, 2.55, 0.454], [-7.864, 5.681, 0.454], [-4.718, 2.55, 0.454], [-1.573, 5.681, 0.454], [-4.718, 7.647, 0.454], [-4.718, 5.681, 0.454], [1.573, 5.109, 2.27], [1.573, 3.217, 2.27], [-7.864, 5.109, 2.27], [-4.718, 8.314, 2.27], [-1.573, 5.109, 2.27], [-1.573, 3.217, 2.27], [-4.718, 5.109, 2.27], [-4.718, 3.217, 2.27], [0.0, 2.55, 3.178], [0.0, 0.584, 3.178], [-6.291, 7.647, 3.178], [-6.291, 5.681, 3.178], [-3.145, 2.55, 3.178], [0.0, 5.681, 3.178], [-3.145, 7.647, 3.178], [-3.145, 5.681, 3.178], [0.0, 0.012, 4.994], [-6.291, 8.314, 4.994], [-6.291, 5.109, 4.994], [-3.145, 8.314, 4.994], [0.0, 5.109, 4.994], [0.0, 3.217, 4.994], [-3.145, 5.109, 4.994], [-3.145, 3.217, 4.994], [1.576, 2.546, 5.896], [-7.861, 5.679, 5.909], [-4.717, 7.654, 5.913], [-4.721, 5.69, 5.906], [-1.574, 2.548, 5.885], [1.574, 5.683, 5.896], [-4.72, 2.556, 5.9], [-1.575, 5.692, 5.892], [1.572, 5.105, 7.705], [-1.578, 5.12, 7.7], [-1.575, 3.224, 7.692], [-4.72, 5.126, 7.723], [-7.855, 5.107, 7.728], [-4.721, 3.231, 7.719], [1.578, 3.208, 7.718], [-4.715, 8.31, 7.753], [-0.004, 5.696, 8.587], [-0.014, 2.531, 8.575], [0.002, 0.572, 8.613], [-3.146, 5.706, 8.614], [-3.139, 2.556, 8.593], [-6.289, 5.682, 8.661], [-6.299, 7.64, 8.641], [-3.125, 7.664, 8.65], [-0.027, 3.246, 10.369], [-0.007, 5.123, 10.401], [-3.136, 3.254, 10.396], [-3.148, 5.136, 10.43], [-6.303, 10.199, 10.44], [-6.329, 8.307, 10.498], [-6.276, 5.132, 10.506], [-3.084, 8.338, 10.514], [1.558, 5.751, 11.205], [-1.572, 5.685, 11.273], [-4.699, 7.673, 11.302], [-7.888, 5.673, 11.322], [1.465, 2.515, 11.317], [-4.689, 5.747, 11.32], [-1.583, 2.597, 11.34], [-1.465, 7.61, 11.379], [1.67, 5.608, 13.364], [-1.784, 5.069, 13.418], [0.114, 3.015, 13.461], [-8.137, 5.202, 13.461], [-4.361, 6.365, 13.468], [-3.331, 2.664, 13.641], [-5.77, 3.874, 13.677], [-6.65, 7.703, 13.845], [-2.278, 6.894, 15.475], [0.056, 5.586, 15.51], [-4.574, 8.293, 15.556], [-3.773, 4.494, 15.632], [-1.5, 3.052, 15.673], [2.534, 4.544, 15.706], [-6.168, 5.708, 15.711], [0.877, 1.819, 15.766], [-6.551, 7.649, 17.661], [-5.781, 3.739, 17.599], [-1.846, 5.048, 17.619], [-1.1, 1.229, 17.722], [-8.122, 5.044, 17.716], [-4.19, 6.377, 17.628], [-3.472, 2.444, 17.596], [0.514, 3.794, 17.659], [2.472, 4.423, 19.706], [-6.162, 5.694, 19.626], [-2.236, 6.963, 19.647], [-1.462, 3.143, 19.672], [-4.591, 8.245, 19.669], [-3.817, 4.396, 19.594], [0.102, 5.674, 19.698], [0.899, 1.872, 19.689], [-6.596, 7.594, 21.622], [-5.76, 3.802, 21.648], [-1.843, 5.025, 21.708], [-1.065, 1.226, 21.724], [-8.133, 5.059, 21.687], [-4.184, 6.284, 21.59], [-3.406, 2.541, 21.68], [0.461, 3.742, 21.744]]}, "structure_relaxed_in_r2scan": {"lattice_angstrom": [[3.145, 5.098, 0.0], [-9.436, 5.098, 0.0], [-0.776, 3.748, 39.3]], "species": ["Pt", "Pt", "Pt", "Pt", "Pt", "Pt", "Pt", "Pt", "In", "In", "Pt", "Pt", "Pt", "In", "In", "Pt", "N", "N", "N", "Al", "Al", "Al", "Al", "N", "Ga", "N", "N", "Ga", "Ga", "Ga", "N", "N", "N", "Al", "Al", "N", "N", "N", "Al", "Al", "N", "N", "N", "Ga", "Ga", "Ga", "Ga", "N", "Al", "N", "Al", "N", "Al", "N", "Al", "N", "Ga", "N", "Ga", "N", "Ga", "N", "Ga", "N", "Al", "N", "Al", "N", "Al", "N", "Al", "N", "Ga", "N", "Ga", "N", "Ga", "N", "Ga", "N", "Al", "N", "Al", "N", "Al", "N", "Al", "N", "Ga", "N", "Ga", "N", "Ga", "N", "Ga", "N", "Al", "N", "Al", "N", "Al", "N", "Al", "N", "Ga", "N", "Ga", "N", "Ga", "N", "Ga", "N", "Al", "N", "Al", "N", "Al", "N", "Al", "N", "Ga", "N", "Ga", "N", "Ga", "N", "Ga", "N", "Al", "Al", "N", "Al", "Al", "N", "N", "N", "N", "Ga", "N", "N", "Ga", "N", "Ga", "Ga", "N", "Al", "N", "Al", "Al", "N", "Al", "N", "N", "N", "Ga", "N", "Ga", "N", "Ga", "Ga", "In", "In", "Pt", "Pt", "Pt", "Pt", "In", "In", "Pt", "Pt", "Pt", "Pt", "Pt", "Pt", "Pt", "Pt", "In", "In", "In", "In", "Pt", "Pt", "Pt", "Pt", "Pt", "Pt", "Pt", "Pt", "Pt", "Pt", "Pt", "Pt", "In", "In", "In", "In", "Pt", "Pt", "Pt", "Pt"], "cartesian_positions_angstrom": [[-3.855, 4.4, -15.763], [-2.207, 7.14, -15.759], [-1.456, 3.208, -15.7], [-6.217, 5.657, -15.679], [0.952, 2.01, -15.647], [0.141, 5.802, -15.645], [-4.676, 8.174, -15.504], [2.443, 4.412, -15.52], [-1.895, 5.264, -13.859], [-1.072, 1.357, -13.689], [-8.075, 5.271, -13.654], [0.397, 3.952, -13.493], [-3.39, 2.746, -13.508], [-6.54, 7.676, -13.463], [-2.964, 8.336, -13.449], [-4.564, 5.694, -13.474], [0.037, 3.262, -11.361], [-3.177, 3.165, -11.365], [-6.284, 8.308, -11.343], [-6.198, 10.173, -11.319], [-6.292, 5.14, -11.271], [-3.261, 5.035, -11.303], [0.02, 5.101, -11.265], [-3.155, 8.368, -11.284], [-1.558, 2.576, -10.531], [-1.619, 5.666, -10.482], [1.623, 5.709, -10.469], [-7.863, 7.676, -10.459], [-1.594, 7.627, -10.465], [-4.718, 7.66, -10.45], [-7.845, 5.722, -10.373], [-4.741, 5.71, -10.351], [-1.569, 3.205, -8.669], [1.59, 5.119, -8.626], [-1.583, 5.095, -8.632], [1.577, 3.228, -8.626], [-4.72, 3.196, -8.627], [-4.719, 8.315, -8.613], [-7.858, 5.107, -8.578], [-4.728, 5.089, -8.567], [-0.001, 5.679, -7.742], [-3.141, 5.672, -7.709], [-0.001, 0.596, -7.707], [0.0, 2.561, -7.731], [-3.137, 2.545, -7.736], [-6.292, 7.65, -7.714], [-3.148, 7.638, -7.715], [-6.292, 5.685, -7.684], [-3.142, 5.101, -5.893], [-3.143, 3.206, -5.912], [-0.0, 5.109, -5.908], [-0.002, 3.214, -5.909], [-6.292, 5.103, -5.882], [-3.144, 8.306, -5.9], [-0.002, 0.011, -5.894], [-6.291, 8.313, -5.898], [-4.718, 2.55, -4.994], [-1.573, 5.681, -4.994], [-1.573, 2.55, -4.994], [1.573, 5.681, -4.994], [-4.718, 7.647, -4.994], [-4.718, 5.681, -4.994], [1.573, 2.55, -4.994], [-7.864, 5.681, -4.994], [-1.573, 5.109, -3.178], [-1.573, 3.217, -3.178], [1.573, 5.109, -3.178], [1.573, 3.217, -3.178], [-4.718, 5.109, -3.178], [-4.718, 3.217, -3.178], [-7.864, 5.109, -3.178], [-4.718, 8.314, -3.178], [-3.145, 2.55, -2.27], [0.0, 5.681, -2.27], [0.0, 2.55, -2.27], [0.0, 0.584, -2.27], [-3.145, 7.647, -2.27], [-3.145, 5.681, -2.27], [-6.291, 7.647, -2.27], [-6.291, 5.681, -2.27], [0.0, 5.109, -0.454], [0.0, 3.217, -0.454], [0.0, 0.012, -0.454], [-6.291, 8.314, -0.454], [-3.145, 5.109, -0.454], [-3.145, 3.217, -0.454], [-6.291, 5.109, -0.454], [-3.145, 8.314, -0.454], [-1.573, 2.55, 0.454], [1.573, 5.681, 0.454], [1.573, 2.55, 0.454], [-7.864, 5.681, 0.454], [-4.718, 2.55, 0.454], [-1.573, 5.681, 0.454], [-4.718, 7.647, 0.454], [-4.718, 5.681, 0.454], [1.573, 5.109, 2.27], [1.573, 3.217, 2.27], [-7.864, 5.109, 2.27], [-4.718, 8.314, 2.27], [-1.573, 5.109, 2.27], [-1.573, 3.217, 2.27], [-4.718, 5.109, 2.27], [-4.718, 3.217, 2.27], [0.0, 2.55, 3.178], [0.0, 0.584, 3.178], [-6.291, 7.647, 3.178], [-6.291, 5.681, 3.178], [-3.145, 2.55, 3.178], [0.0, 5.681, 3.178], [-3.145, 7.647, 3.178], [-3.145, 5.681, 3.178], [0.0, 0.012, 4.994], [-6.291, 8.314, 4.994], [-6.291, 5.109, 4.994], [-3.145, 8.314, 4.994], [0.0, 5.109, 4.994], [0.0, 3.217, 4.994], [-3.145, 5.109, 4.994], [-3.145, 3.217, 4.994], [1.575, 2.547, 5.899], [-7.861, 5.682, 5.904], [-4.717, 7.654, 5.914], [-4.721, 5.692, 5.898], [-1.574, 2.548, 5.889], [1.574, 5.685, 5.891], [-4.72, 2.556, 5.902], [-1.574, 5.693, 5.888], [1.57, 5.106, 7.703], [-1.576, 5.122, 7.699], [-1.573, 3.225, 7.697], [-4.719, 5.129, 7.718], [-7.858, 5.111, 7.726], [-4.719, 3.234, 7.719], [1.575, 3.21, 7.722], [-4.718, 8.313, 7.752], [-0.002, 5.699, 8.582], [-0.013, 2.532, 8.59], [-0.003, 0.577, 8.603], [-3.143, 5.713, 8.596], [-3.139, 2.556, 8.599], [-6.289, 5.687, 8.641], [-6.3, 7.641, 8.647], [-3.127, 7.668, 8.649], [-0.023, 3.252, 10.387], [-0.004, 5.134, 10.405], [-3.129, 3.272, 10.399], [-3.141, 5.158, 10.417], [-6.312, 10.199, 10.432], [-6.34, 8.308, 10.502], [-6.276, 5.144, 10.493], [-3.091, 8.35, 10.506], [1.558, 5.763, 11.204], [-1.564, 5.717, 11.252], [-4.705, 7.677, 11.314], [-7.894, 5.667, 11.279], [1.465, 2.496, 11.347], [-4.684, 5.77, 11.272], [-1.586, 2.61, 11.352], [-1.473, 7.642, 11.381], [1.742, 5.668, 13.372], [-1.829, 5.109, 13.395], [0.098, 3.094, 13.475], [-8.126, 5.17, 13.441], [-4.372, 6.319, 13.461], [-3.312, 2.666, 13.652], [-5.793, 3.816, 13.686], [-6.638, 7.715, 13.853], [-2.268, 6.872, 15.494], [0.043, 5.528, 15.455], [-4.578, 8.261, 15.612], [-3.768, 4.479, 15.648], [-1.502, 3.047, 15.69], [2.528, 4.547, 15.714], [-6.178, 5.683, 15.682], [0.858, 1.796, 15.722], [-6.549, 7.632, 17.623], [-5.783, 3.723, 17.578], [-1.828, 5.041, 17.609], [-1.114, 1.226, 17.699], [-8.119, 5.065, 17.695], [-4.195, 6.322, 17.638], [-3.482, 2.431, 17.595], [0.524, 3.774, 17.641], [2.472, 4.417, 19.666], [-6.17, 5.68, 19.615], [-2.237, 6.951, 19.632], [-1.464, 3.138, 19.641], [-4.586, 8.241, 19.619], [-3.824, 4.379, 19.608], [0.1, 5.661, 19.664], [0.897, 1.86, 19.666], [-6.602, 7.6, 21.587], [-5.762, 3.787, 21.643], [-1.844, 5.009, 21.69], [-1.049, 1.222, 21.686], [-8.132, 5.038, 21.648], [-4.185, 6.308, 21.553], [-3.408, 2.504, 21.643], [0.459, 3.727, 21.695]]}}], "notes_on_the_results": {"notes": ["the search could add or remove atoms at the chemical potentials given, as if from a reservoir, and the interface energy includes what that gained; had the two crystals been their only source, with pure elements left over or the alloy's proportions shifted, the same cells would give 2.03 J/m², or less if those elements reacted in turn"]}, "run_times": ["structure search with the learned potential PET-MAD (200 atoms): 938 s on 16 vCPUs (AMD EPYC).", "r²SCAN relaxation in our DFT code (200 atoms): 312 s on 16 vCPUs (Intel Xeon).", "r²SCAN single point in our DFT code (200 atoms): 1,188 s on 16 vCPUs (AMD EPYC)."]}